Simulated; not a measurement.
{"series": "dissociative adsorption, as the strain changes (reaction: BH₃(g) → BH₂* + H*; crystal: Si₀.₅Ge₀.₅; face: (001)-2×1; cover of the other sites: none; at the two atoms of one dimer (bare Si and bare Si))", "what_changes": "the strain", "about": "These values are gathered from the members' own records, and the series may have further members that aren't given here. A pair of members is compared in the methods that have both. The methods disagree on it if two put it in opposite orders, each by more than any stated margin, and it's otherwise too close to tell if one is within that margin. Signs are counted likewise. A percentage is null where the mean size is within the margin. Agreement between methods doesn't show that they're right.", "quantities": [{"quantity": "the barrier from the lowest earlier minimum on the surface to the saddle, in eV", "methods_and_checks": ["Plane-wave PAW DFT on slabs in the DFT code, with no zero-point terms. A learned potential proposed the structures, r²SCAN+rVV10 converged them, and any other method is a single point on those. This sort of step missed our check against measurements. Against 3 measured activation energies of hydrides' and HCl's sticking on Si(001) and Ge(001), with zero-point terms added and the lowest of our mechanisms for each, r²SCAN+rVV10 was off by 0.33 eV on average (98% of their mean size), and too low in each. On the same structures the error was 0.26 eV (77%) in HSE06-D3(BJ), 0.21 eV (62%) in rev-vdW-DF2, 0.19 eV (57%) in RPBE. An apparent activation energy of sticking is only a rough measure of the saddle's energy from the gas. RPBE has no dispersion term, so can put a state that dispersion binds, as it does a large adsorbed molecule, far too high. The methods' agreement is therefore also counted without it."], "members": [{"member": "that of growth on Si", "note": "Its own record lists a doubt. In its lowest product a fragment is also bonded to a further atom of the surface, and other members may have missed such a form.", "r²SCAN+rVV10": 0.09, "HSE06-D3(BJ)": 0.09, "rev-vdW-DF2": 0.09, "RPBE": 0.1}, {"member": "none", "note": "Its own record lists a doubt. In its lowest product a fragment is also bonded to a further atom of the surface, and other members may have missed such a form.", "r²SCAN+rVV10": 0.09, "HSE06-D3(BJ)": 0.1, "rev-vdW-DF2": 0.09, "RPBE": 0.1}], "agreement": {"margin": 0.03, "all methods but RPBE": {"on_each_member's_sign": {"agree": 2, "disagree": 0}, "on_each_pair's_order": {"agree": 0, "disagree": 0, "too_close_to_tell": 1}}, "all methods": {"on_each_member's_sign": {"agree": 2, "disagree": 0}, "on_each_pair's_order": {"agree": 0, "disagree": 0, "too_close_to_tell": 1}}, "HSE06-D3(BJ) against r²SCAN+rVV10": {"on_each_member's_sign": {"agree": 2, "disagree": 0}, "on_each_pair's_order": {"agree": 0, "disagree": 0, "too_close_to_tell": 1}, "mean_difference": 0.005, "mean_absolute_difference_as_percent_of_the_mean_size": 5.6, "mean_absolute_difference_in_changes_between_members_as_percent_of_their_mean_size": null}, "rev-vdW-DF2 against r²SCAN+rVV10": {"on_each_member's_sign": {"agree": 2, "disagree": 0}, "on_each_pair's_order": {"agree": 0, "disagree": 0, "too_close_to_tell": 1}, "mean_difference": 0.0, "mean_absolute_difference_as_percent_of_the_mean_size": 0.0, "mean_absolute_difference_in_changes_between_members_as_percent_of_their_mean_size": null}, "RPBE against r²SCAN+rVV10": {"on_each_member's_sign": {"agree": 2, "disagree": 0}, "on_each_pair's_order": {"agree": 0, "disagree": 0, "too_close_to_tell": 1}, "mean_difference": 0.01, "mean_absolute_difference_as_percent_of_the_mean_size": 11.1, "mean_absolute_difference_in_changes_between_members_as_percent_of_their_mean_size": null}}}, {"quantity": "the largest rise on the whole way from the reactants to the products, any desorption included, in eV", "methods_and_checks": ["Plane-wave PAW DFT on slabs in the DFT code, with no zero-point terms. A learned potential proposed the structures, r²SCAN+rVV10 converged them, and any other method is a single point on those. This sort of step missed our check against measurements. Against 3 measured activation energies of hydrides' and HCl's sticking on Si(001) and Ge(001), with zero-point terms added and the lowest of our mechanisms for each, r²SCAN+rVV10 was off by 0.33 eV on average (98% of their mean size), and too low in each. On the same structures the error was 0.26 eV (77%) in HSE06-D3(BJ), 0.21 eV (62%) in rev-vdW-DF2, 0.19 eV (57%) in RPBE. An apparent activation energy of sticking is only a rough measure of the saddle's energy from the gas. RPBE has no dispersion term, so can put a state that dispersion binds, as it does a large adsorbed molecule, far too high. The methods' agreement is therefore also counted without it."], "members": [{"member": "that of growth on Si", "note": "Its own record lists a doubt. In its lowest product a fragment is also bonded to a further atom of the surface, and other members may have missed such a form.", "r²SCAN+rVV10": 0.09, "HSE06-D3(BJ)": 0.09, "rev-vdW-DF2": 0.09, "RPBE": 0.1}, {"member": "none", "note": "Its own record lists a doubt. In its lowest product a fragment is also bonded to a further atom of the surface, and other members may have missed such a form.", "r²SCAN+rVV10": 0.09, "HSE06-D3(BJ)": 0.1, "rev-vdW-DF2": 0.09, "RPBE": 0.1}], "agreement": {"margin": 0.03, "all methods but RPBE": {"on_each_member's_sign": {"agree": 2, "disagree": 0}, "on_each_pair's_order": {"agree": 0, "disagree": 0, "too_close_to_tell": 1}}, "all methods": {"on_each_member's_sign": {"agree": 2, "disagree": 0}, "on_each_pair's_order": {"agree": 0, "disagree": 0, "too_close_to_tell": 1}}, "HSE06-D3(BJ) against r²SCAN+rVV10": {"on_each_member's_sign": {"agree": 2, "disagree": 0}, "on_each_pair's_order": {"agree": 0, "disagree": 0, "too_close_to_tell": 1}, "mean_difference": 0.005, "mean_absolute_difference_as_percent_of_the_mean_size": 5.6, "mean_absolute_difference_in_changes_between_members_as_percent_of_their_mean_size": null}, "rev-vdW-DF2 against r²SCAN+rVV10": {"on_each_member's_sign": {"agree": 2, "disagree": 0}, "on_each_pair's_order": {"agree": 0, "disagree": 0, "too_close_to_tell": 1}, "mean_difference": 0.0, "mean_absolute_difference_as_percent_of_the_mean_size": 0.0, "mean_absolute_difference_in_changes_between_members_as_percent_of_their_mean_size": null}, "RPBE against r²SCAN+rVV10": {"on_each_member's_sign": {"agree": 2, "disagree": 0}, "on_each_pair's_order": {"agree": 0, "disagree": 0, "too_close_to_tell": 1}, "mean_difference": 0.01, "mean_absolute_difference_as_percent_of_the_mean_size": 11.1, "mean_absolute_difference_in_changes_between_members_as_percent_of_their_mean_size": null}}}, {"quantity": "the saddle's energy from the gas, in eV", "methods_and_checks": ["Plane-wave PAW DFT on slabs in the DFT code, with no zero-point terms. A learned potential proposed the structures, r²SCAN+rVV10 converged them, and any other method is a single point on those. This sort of step missed our check against measurements. Against 3 measured activation energies of hydrides' and HCl's sticking on Si(001) and Ge(001), with zero-point terms added and the lowest of our mechanisms for each, r²SCAN+rVV10 was off by 0.33 eV on average (98% of their mean size), and too low in each. On the same structures the error was 0.26 eV (77%) in HSE06-D3(BJ), 0.21 eV (62%) in rev-vdW-DF2, 0.19 eV (57%) in RPBE. An apparent activation energy of sticking is only a rough measure of the saddle's energy from the gas. RPBE has no dispersion term, so can put a state that dispersion binds, as it does a large adsorbed molecule, far too high. The methods' agreement is therefore also counted without it."], "members": [{"member": "that of growth on Si", "note": "Its own record lists a doubt. In its lowest product a fragment is also bonded to a further atom of the surface, and other members may have missed such a form.", "r²SCAN+rVV10": -2.04, "HSE06-D3(BJ)": -1.98, "rev-vdW-DF2": -1.76, "RPBE": -1.44}, {"member": "none", "note": "Its own record lists a doubt. In its lowest product a fragment is also bonded to a further atom of the surface, and other members may have missed such a form.", "r²SCAN+rVV10": -2.07, "HSE06-D3(BJ)": -2.01, "rev-vdW-DF2": -1.8, "RPBE": -1.49}], "agreement": {"margin": 0.03, "all methods but RPBE": {"on_each_member's_sign": {"agree": 2, "disagree": 0}, "on_each_pair's_order": {"agree": 0, "disagree": 0, "too_close_to_tell": 1}}, "all methods": {"on_each_member's_sign": {"agree": 2, "disagree": 0}, "on_each_pair's_order": {"agree": 0, "disagree": 0, "too_close_to_tell": 1}}, "HSE06-D3(BJ) against r²SCAN+rVV10": {"on_each_member's_sign": {"agree": 2, "disagree": 0}, "on_each_pair's_order": {"agree": 0, "disagree": 0, "too_close_to_tell": 1}, "mean_difference": 0.06, "mean_absolute_difference_as_percent_of_the_mean_size": 2.9, "mean_absolute_difference_in_changes_between_members_as_percent_of_their_mean_size": null}, "rev-vdW-DF2 against r²SCAN+rVV10": {"on_each_member's_sign": {"agree": 2, "disagree": 0}, "on_each_pair's_order": {"agree": 0, "disagree": 0, "too_close_to_tell": 1}, "mean_difference": 0.275, "mean_absolute_difference_as_percent_of_the_mean_size": 13.4, "mean_absolute_difference_in_changes_between_members_as_percent_of_their_mean_size": null}, "RPBE against r²SCAN+rVV10": {"on_each_member's_sign": {"agree": 2, "disagree": 0}, "on_each_pair's_order": {"agree": 0, "disagree": 0, "too_close_to_tell": 1}, "mean_difference": 0.59, "mean_absolute_difference_as_percent_of_the_mean_size": 28.7, "mean_absolute_difference_in_changes_between_members_as_percent_of_their_mean_size": null}}}, {"quantity": "the adsorption energy, in eV", "methods_and_checks": ["Plane-wave PAW DFT on slabs in the DFT code, with no zero-point terms. A learned potential proposed the structures, r²SCAN+rVV10 converged them, and any other method is a single point on those. This sort of step missed our check against measurements. Against 3 measured activation energies of hydrides' and HCl's sticking on Si(001) and Ge(001), with zero-point terms added and the lowest of our mechanisms for each, r²SCAN+rVV10 was off by 0.33 eV on average (98% of their mean size), and too low in each. On the same structures the error was 0.26 eV (77%) in HSE06-D3(BJ), 0.21 eV (62%) in rev-vdW-DF2, 0.19 eV (57%) in RPBE. An apparent activation energy of sticking is only a rough measure of the saddle's energy from the gas. RPBE has no dispersion term, so can put a state that dispersion binds, as it does a large adsorbed molecule, far too high. The methods' agreement is therefore also counted without it."], "members": [{"member": "that of growth on Si", "note": "Its own record lists a doubt. In its lowest product a fragment is also bonded to a further atom of the surface, and other members may have missed such a form.", "r²SCAN+rVV10": -2.12, "HSE06-D3(BJ)": -2.07, "rev-vdW-DF2": -1.86, "RPBE": -1.55}, {"member": "none", "note": "Its own record lists a doubt. In its lowest product a fragment is also bonded to a further atom of the surface, and other members may have missed such a form.", "r²SCAN+rVV10": -2.16, "HSE06-D3(BJ)": -2.11, "rev-vdW-DF2": -1.89, "RPBE": -1.59}], "agreement": {"margin": 0.03, "all methods but RPBE": {"on_each_member's_sign": {"agree": 2, "disagree": 0}, "on_each_pair's_order": {"agree": 0, "disagree": 0, "too_close_to_tell": 1}}, "all methods": {"on_each_member's_sign": {"agree": 2, "disagree": 0}, "on_each_pair's_order": {"agree": 0, "disagree": 0, "too_close_to_tell": 1}}, "HSE06-D3(BJ) against r²SCAN+rVV10": {"on_each_member's_sign": {"agree": 2, "disagree": 0}, "on_each_pair's_order": {"agree": 1, "disagree": 0}, "mean_difference": 0.05, "mean_absolute_difference_as_percent_of_the_mean_size": 2.3, "mean_absolute_difference_in_changes_between_members_as_percent_of_their_mean_size": 0.0}, "rev-vdW-DF2 against r²SCAN+rVV10": {"on_each_member's_sign": {"agree": 2, "disagree": 0}, "on_each_pair's_order": {"agree": 0, "disagree": 0, "too_close_to_tell": 1}, "mean_difference": 0.265, "mean_absolute_difference_as_percent_of_the_mean_size": 12.4, "mean_absolute_difference_in_changes_between_members_as_percent_of_their_mean_size": 25.0}, "RPBE against r²SCAN+rVV10": {"on_each_member's_sign": {"agree": 2, "disagree": 0}, "on_each_pair's_order": {"agree": 1, "disagree": 0}, "mean_difference": 0.57, "mean_absolute_difference_as_percent_of_the_mean_size": 26.6, "mean_absolute_difference_in_changes_between_members_as_percent_of_their_mean_size": 0.0}}}]}